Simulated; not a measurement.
{"formula": "Hf0.25Zr0.75B2", "space_group": "P6/mmm", "property": "random alloy", "of": {"alloy": "Hf1-xZrxB2", "x": 0.75}, "method": {"name": "r²SCAN on a special quasirandom cell of 60 atoms, at 0 K and without the entropy of mixing", "program": "The DFT code, and icet 4.0 for the arrangement", "known_error": "We have no test on such alloys, and in our tests on eight alloys of two metals, the mixing energy missed the measured or fitted one by 17 meV per atom on average, and by 48 in Cu–Au."}, "notes": ["Neither end member was found to have moments, and the cell was calculated without spin.", "The distances are means over each shared site's 12 nearest atoms.", "The formation energy is relative to hcp Hf, ω-Zr (lower in r²SCAN than its usual form) and α-rhombohedral B."], "values": {"mixing_energy_meV_per_atom": 0.8, "interaction_parameter_eV_per_shared_site": 0.014, "formation_energy_eV_per_atom": -1.064, "density_g_per_cm3": 7.32, "volume_Å3_per_atom": 10.18, "volume_above_vegards_law_percent": 0.0, "mean_nearest_neighbour_distances_Å": {"Hf–B": 2.53, "Zr–B": 2.54}}, "structure": {"cell": {"a": 3.161, "c": 3.532}, "sites": [[{"Hf": 0.25, "Zr": 0.75}, "1a", 0, 0, 0], ["B", "2d", "1/3", "2/3", 0.5]], "relaxed_in": "r²SCAN", "starting_structure": "one between the relaxed HfB2 and ZrB2, both begun in the structure of HfB2, which is a measured one from the Crystallography Open Database"}, "ground_state": {"method": "r²SCAN", "program": "dft", "energy_above_hull_meV_per_atom": 1}, "notes_on_the_results": {"notes": ["The mixing energy takes the end members on the cell's own k-points, and would be 0.7 meV per atom with them on their usual meshes. In our tests on small cells of metals, the k-points left errors of up to 4 meV per atom in the mixing energy.", "The structure is the supercell's average, in HfB2's symmetry, and the atoms lie up to 0.02 Å from its sites. A learned potential took the relaxation's first steps, and DFT finished it."]}, "run_times": {"this_property": ["r²SCAN single point, 10 runs (3 atoms): from 4 s (448 k-points, spin-polarised) to 43 s (3,600 k-points) on 4 vCPUs (AMD EPYC), summing to 1.8 min.", "r²SCAN single point (60 atoms, 180 k-points): 2.6 min on 16 vCPUs (AMD EPYC).", "r²SCAN relaxation, 4 runs (3 atoms): from 5 s (1,584 k-points, 5 steps) to 24 s (8,379 k-points, 6 steps) on 4 vCPUs, summing to 51 s.", "r²SCAN relaxation (60 atoms, 4×4×4 k-mesh, 4 steps): 1.7 min on 16 vCPUs (AMD EPYC).", "r²SCAN single point with band energies, 2 runs (3 atoms, bands at 500 k-points): 7 s (1,617 k-points) and 7 s (1,584 k-points) on 4 vCPUs (AMD EPYC).", "r²SCAN single point with density of states (3 atoms, 5,508 k-points): 9 s on 4 vCPUs (AMD EPYC).", "r²SCAN+SOC single point with density of states (3 atoms, 5,508 k-points): 8 s on 16 vCPUs (AMD EPYC).", "The learned potential PET-MAD, first guess at the structure, which DFT may not use (3 atoms): 12 s on 4 vCPUs (AMD EPYC).", "The learned potential PET-MAD, relaxations of the shaken end members, with the choice of their supercell (60 atoms): 27 s on 4 vCPUs (Intel Xeon).", "icet and the learned potential PET-MAD, search for a special quasirandom structure, and its relaxation to start DFT from (60 atoms): 19 s on 4 vCPUs (Intel Xeon).", "Together these used 87 vCPU-minutes.", "Of these, the runs added for a random alloy's supercell (methods run: r²SCAN, a learned potential) used 84 vCPU-minutes.", "A calculation may also rest on runs that weren't added for it.", "Its runs, timed or not, include those on its pure end members."]}}